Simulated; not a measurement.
{"material": "amorphous SiO₂/largely crystalline HfO₂ with an oxide layer of 50% Ce and 50% Cs, at 3.6×10¹⁴ cations/cm²", "family": "thinner and thicker dipole layers between amorphous silica and largely crystalline hafnia", "design": {"dopant": "Ce", "codopant": "Cs", "share": 50, "cations": 4}, "added_cations_1e14_per_cm2": {"Ce": 1.81, "Cs": 1.81}, "method": "Learned potentials made this structure. NEP89 quenched the two films, and PET-MAD relaxed them, and then, with every mass set to 25 u, melted the middle of the stack at 5000 K, held it at 3200 K for 4.5 ps, cooled it to 1400 K in 9 ps and then to 100 K, and relaxed it. r²SCAN at 500 eV (PAW, Γ point, dipole correction) then relaxed it for up to 12 steps, towards 0.12 eV/Å. Atoms tagged 0 stayed where the potentials put them, and those tagged 2 moved as one body. The undoped stacks' and crystalline oxides' values were calculated beforehand in the DFT code, with the same PAW files. A threshold shift is the vacuum step of a blank, which is the same stack with a layer of HfO₂, less this stack's. The blank's layer has as many cations as this one. What HSE06 adds to the blank is taken from a blank with eight. No cell was tested for whether bonds still join the silica to the hafnia.", "check_against_measurements": "At this dose the method failed its check. With La, Al and Y, mean shifts from the blank were 0.165 V off, where predicting no shift gives 0.166, though the three came out in the measured order. From the stack with no layer, which wasn't the check's zero, they were 0.05 V off. The measured values were interpolated or scaled from other doses, and the other elements and quantities are unchecked at this one. No measured shift was compared for Ce. No measured shift was compared for Cs.", "limits": "There is no silicon channel, gate metal or fixed charge, and the layer was put at the interface by hand. The potentials have no explicit long-range electrostatics. PET-MAD's energies favour large dipoles more than r²SCAN's do, so it probably exaggerates differences between layers. The slab's free faces can set its gap. The melt's height is fixed by an assumed volume for each oxide, which the added thickness mostly repeats.", "note": "This is one small glass. Its step scatters from glass to glass by 0.6 to 1.2 V, depending on the layer, so only the mean of many is a prediction. A state's shares are as the DFT code divides it among the atoms, and another division would give other shares.", "zero_of_the_shifts": "The blank only adds HfO₂ to HfO₂, which should shift nothing, yet its vacuum step lies 0.21 ± 0.05 V from that of the stack with no layer, for an unknown cause. So the zero of these shifts is unsure by about that much, and those from the blank were mostly more negative than the measured ones.", "threshold_shift_of_all_cells_V": {"mean": -0.886, "standard_error": 0.075, "cells": 119, "mean_from_the_stack_with_no_layer": -0.658}, "r2SCAN": {"vacuum_step_hafnia_less_silica_eV": -0.494, "slab_gap_eV": 1.893, "highest_filled_state_shares": {"O": 0.94, "Si": 0.0, "Hf": 0.04, "Cs": 0.01, "Ce": 0.01}, "lowest_empty_state_shares": {"O": 0.04, "Si": 0.0, "Hf": 0.0, "Cs": 0.0, "Ce": 0.96}, "threshold_shift_V": -1.822, "largest_force_left_eV_per_angstrom": 0.057, "dopants": {"Ce": {"effective_coordination_number": 4.83, "oxygen_bond_angstrom": 2.22, "share_of_its_oxygens_on_Si": 0.18, "share_of_its_oxygens_on_Hf": 0.91}, "Cs": {"effective_coordination_number": 6.9, "oxygen_bond_angstrom": 3.129, "share_of_its_oxygens_on_Si": 0.75, "share_of_its_oxygens_on_Hf": 0.56}}, "Si_O_Si_bridges": 44, "oxygens_on_one_Si": 8, "O_O_bonds": 0}, "structure_from_the_learned_potentials": {"cell_angstrom": [10.5, 10.5, 28.0], "elements": "O O Si O Si O O O O O Si Si O O O O O O O Si O O Si O O O O O Si O O O O Si O Si O Si O O Si O O O Si O O O Si O Si Si Si Si Si O O O O O O O O O Si Si Si Si O Si O Si Hf O O O Hf Hf O O O O O O Hf Hf O O O O O O O O O O O O O O O Hf Hf O O Hf Hf O O Hf Hf O O O Hf O O Hf Hf Hf O Hf O O O O O Hf O O Hf Hf O Hf O O O O Hf Hf O O Hf Hf Cs O O Ce Ce O Cs O O", "tags": "000100110111100000111011001101010000010101100100101111111100111110000000112212212121222121111221222222112111122221221122112121122211211112121112111111111", "positions_angstrom": [[3.497, 2.172, 6.14], [4.709, 10.22, 8.467], [0.591, 2.062, 8.501], [7.503, 2.554, 9.194], [2.102, 1.363, 6.15], [1.678, 7.81, 5.042], [0.58, 2.158, 10.141], [3.558, 4.12, 13.223], [9.574, 1.588, 8.158], [8.627, 0.262, 10.282], [7.043, 4.019, 9.568], [9.328, 5.355, 11.311], [5.73, 3.804, 10.466], [1.025, 2.388, 5.484], [9.637, 4.157, 6.233], [4.038, 8.484, 5.694], [7.383, 0.137, 8.109], [5.687, 0.768, 6.3], [4.66, 7.813, 10.368], [4.409, 3.499, 9.572], [9.963, 6.461, 10.337], [10.448, 8.305, 8.775], [4.82, 9.479, 10.106], [8.158, 4.694, 10.442], [1.365, 6.654, 7.422], [8.922, 6.267, 7.853], [8.024, 8.138, 9.555], [2.269, 7.44, 9.665], [2.509, 8.99, 5.8], [10.407, 0.007, 14.31], [2.26, 10.498, 5.274], [3.878, 10.097, 11.296], [4.19, 7.248, 8.07], [8.236, 1.189, 8.977], [9.948, 6.637, 5.507], [6.011, 10.142, 7.441], [7.526, 5.428, 5.813], [3.76, 6.749, 9.489], [5.747, 3.474, 6.214], [5.314, 9.892, 13.708], [4.978, 2.168, 6.754], [8.606, 6.069, 12.558], [10.464, 4.276, 11.672], [4.911, 2.234, 8.397], [9.001, 5.64, 6.361], [8.329, 8.739, 12.048], [5.216, 6.1, 6.174], [1.629, 1.094, 7.698], [0.378, 2.69, 11.672], [0.963, 3.523, 7.861], [8.359, 7.572, 13.205], [9.285, 7.249, 9.088], [4.136, 0.111, 12.891], [3.341, 2.868, 12.249], [7.859, 9.357, 10.64], [3.845, 5.107, 9.417], [3.363, 2.872, 10.597], [1.764, 2.491, 12.476], [6.573, 4.87, 8.267], [2.074, 9.091, 7.352], [4.42, 7.621, 15.67], [6.312, 9.791, 10.604], [9.774, 1.999, 12.649], [4.381, 1.712, 12.713], [9.901, 1.546, 14.234], [6.244, 4.941, 6.66], [4.938, 7.596, 6.702], [1.471, 7.997, 8.348], [6.199, 8.6, 6.974], [1.042, 6.544, 5.823], [1.518, 5.007, 5.54], [0.704, 3.779, 6.259], [10.26, 1.035, 18.687], [4.537, 5.257, 19.308], [6.38, 6.529, 21.143], [9.88, 4.006, 20.953], [6.175, 4.048, 18.646], [8.13, 5.414, 21.435], [8.126, 9.293, 22.889], [8.25, 0.193, 18.896], [6.38, 4.005, 20.951], [9.01, 2.528, 17.954], [2.88, 6.529, 21.145], [2.963, 5.032, 17.072], [4.629, 5.415, 21.435], [1.128, 0.166, 21.421], [8.133, 6.854, 22.955], [5.855, 10.471, 16.78], [9.879, 1.286, 21.135], [4.584, 0.063, 19.214], [4.69, 8.018, 18.916], [2.946, 10.367, 17.155], [4.292, 2.791, 18.745], [4.627, 9.294, 22.893], [4.63, 6.854, 22.958], [2.493, 7.486, 17.931], [6.377, 9.257, 20.94], [4.628, 4.04, 22.904], [9.88, 6.532, 21.133], [4.628, 1.598, 22.95], [9.88, 9.26, 20.938], [6.38, 8.004, 22.526], [1.788, 0.285, 15.455], [6.358, 2.406, 17.324], [2.88, 9.255, 20.939], [7.848, 1.149, 16.781], [1.133, 6.703, 16.681], [0.707, 2.213, 15.0], [0.163, 4.891, 16.916], [1.128, 5.414, 21.434], [9.88, 8.002, 22.52], [1.13, 4.04, 22.906], [1.129, 1.598, 22.952], [8.041, 4.92, 19.178], [2.88, 8.003, 22.526], [2.879, 1.281, 21.134], [1.334, 8.772, 15.688], [2.943, 9.218, 18.826], [9.88, 2.748, 22.533], [6.379, 2.747, 22.531], [1.115, 5.285, 19.361], [4.538, 6.62, 17.4], [8.128, 4.04, 22.908], [1.591, 5.865, 14.866], [2.878, 4.005, 20.95], [6.481, 7.734, 17.127], [9.929, 7.576, 17.111], [4.628, 0.165, 21.419], [1.125, 6.853, 22.955], [6.379, 1.282, 21.137], [9.927, 4.256, 18.607], [2.69, 4.038, 18.85], [8.129, 1.598, 22.954], [9.78, 8.982, 15.75], [7.921, 9.75, 15.889], [2.784, 10.443, 13.779], [10.296, 0.294, 16.898], [1.128, 9.293, 22.892], [5.99, 8.775, 15.271], [8.129, 0.168, 21.42], [3.212, 2.076, 15.968], [8.525, 1.884, 15.034], [4.453, 1.297, 17.431], [2.879, 2.747, 22.529], [1.82, 7.79, 12.753], [6.994, 7.543, 14.047], [1.258, 10.378, 19.346], [2.182, 3.95, 15.122], [6.548, 9.079, 18.631], [5.85, 5.129, 17.09], [6.49, 4.358, 14.28], [1.02, 2.714, 18.754], [9.616, 7.815, 14.142]]}, "structure_after_r2SCAN": {"cell_angstrom": [10.5, 10.5, 28.0], "elements": "O O Si O Si O O O O O Si Si O O O O O O O Si O O Si O O O O O Si O O O O Si O Si O Si O O Si O O O Si O O O Si O Si Si Si Si Si O O O O O O O O O Si Si Si Si O Si O Si Hf O O O Hf Hf O O O O O O Hf Hf O O O O O O O O O O O O O O O Hf Hf O O Hf Hf O O Hf Hf O O O Hf O O Hf Hf Hf O Hf O O O O O Hf O O Hf Hf O Hf O O O O Hf Hf O O Hf Hf Cs O O Ce Ce O Cs O O", "tags": "000100110111100000111011001101010000010101100100101111111100111110000000112212212121222121111221222222112111122221221122112121122211211112121112111111111", "positions_angstrom": [[3.497, 2.172, 6.14], [4.709, 10.22, 8.467], [0.591, 2.062, 8.501], [7.442, 2.523, 9.129], [2.102, 1.363, 6.15], [1.678, 7.81, 5.042], [0.598, 2.148, 10.117], [3.49, 4.173, 13.072], [9.574, 1.588, 8.158], [8.623, 0.26, 10.274], [7.04, 3.989, 9.548], [9.336, 5.321, 11.256], [5.732, 3.796, 10.462], [1.025, 2.388, 5.484], [9.637, 4.157, 6.233], [4.038, 8.484, 5.694], [7.383, 0.137, 8.109], [5.687, 0.768, 6.3], [4.673, 7.816, 10.357], [4.411, 3.502, 9.552], [9.937, 6.465, 10.312], [10.448, 8.305, 8.775], [4.813, 9.478, 10.068], [8.244, 4.57, 10.364], [1.365, 6.654, 7.422], [8.922, 6.267, 7.853], [7.996, 8.154, 9.49], [2.274, 7.428, 9.65], [2.509, 8.99, 5.8], [10.266, -0.05, 14.081], [2.26, 10.498, 5.274], [3.807, 10.135, 11.161], [4.19, 7.248, 8.07], [8.236, 1.189, 8.977], [9.948, 6.637, 5.507], [6.011, 10.142, 7.441], [7.526, 5.428, 5.813], [3.772, 6.75, 9.492], [5.747, 3.474, 6.214], [5.244, 9.896, 13.508], [4.978, 2.168, 6.754], [8.522, 5.994, 12.458], [10.523, 4.303, 11.637], [4.911, 2.234, 8.397], [9.001, 5.64, 6.361], [8.336, 8.688, 11.974], [5.216, 6.1, 6.174], [1.629, 1.094, 7.698], [0.364, 2.701, 11.62], [0.963, 3.523, 7.861], [8.274, 7.495, 13.101], [9.27, 7.266, 9.072], [4.056, 0.133, 12.745], [3.299, 2.88, 12.165], [7.841, 9.354, 10.603], [3.865, 5.111, 9.401], [3.318, 2.875, 10.52], [1.734, 2.472, 12.44], [6.573, 4.87, 8.267], [2.074, 9.091, 7.352], [4.281, 7.634, 15.408], [6.296, 9.797, 10.588], [9.686, 2.013, 12.48], [4.346, 1.734, 12.623], [9.757, 1.489, 14.043], [6.244, 4.941, 6.66], [4.938, 7.596, 6.702], [1.471, 7.997, 8.348], [6.199, 8.6, 6.974], [1.042, 6.544, 5.823], [1.518, 5.007, 5.54], [0.704, 3.779, 6.259], [10.126, 1.081, 18.43], [4.424, 5.273, 18.974], [6.261, 6.556, 20.807], [9.761, 4.033, 20.617], [6.052, 4.051, 18.323], [8.011, 5.44, 21.099], [8.007, 9.32, 22.552], [8.106, 0.228, 18.628], [6.261, 4.031, 20.615], [8.879, 2.547, 17.646], [2.76, 6.555, 20.808], [2.814, 5.06, 16.773], [4.51, 5.441, 21.099], [1.009, 0.193, 21.084], [8.014, 6.881, 22.619], [5.733, 10.443, 16.514], [9.76, 1.312, 20.799], [4.462, 0.083, 18.896], [4.572, 8.039, 18.634], [2.854, 10.367, 16.852], [4.159, 2.803, 18.43], [4.508, 9.32, 22.556], [4.51, 6.88, 22.622], [2.409, 7.49, 17.663], [6.258, 9.284, 20.603], [4.509, 4.067, 22.568], [9.761, 6.558, 20.797], [4.508, 1.625, 22.613], [9.761, 9.287, 20.601], [6.261, 8.03, 22.189], [1.654, 0.29, 15.231], [6.228, 2.385, 17.032], [2.76, 9.281, 20.602], [7.718, 1.109, 16.54], [1.043, 6.689, 16.443], [0.536, 2.172, 14.819], [0.045, 4.852, 16.551], [1.009, 5.441, 21.098], [9.761, 8.028, 22.184], [1.011, 4.067, 22.57], [1.01, 1.624, 22.615], [7.914, 4.943, 18.837], [2.76, 8.03, 22.19], [2.759, 1.308, 20.797], [1.212, 8.764, 15.48], [2.822, 9.236, 18.519], [9.76, 2.774, 22.197], [6.26, 2.773, 22.195], [0.988, 5.32, 18.998], [4.424, 6.622, 17.126], [8.009, 4.066, 22.571], [1.484, 5.891, 14.594], [2.758, 4.031, 20.614], [6.36, 7.679, 16.866], [9.862, 7.558, 16.983], [4.508, 0.192, 21.083], [1.005, 6.88, 22.619], [6.26, 1.308, 20.801], [9.793, 4.284, 18.264], [2.56, 4.045, 18.543], [8.01, 1.625, 22.617], [9.667, 8.951, 15.62], [7.796, 9.685, 15.68], [2.684, 10.452, 13.582], [10.122, 0.291, 16.656], [1.009, 9.319, 22.555], [5.879, 8.74, 15.038], [8.01, 0.194, 21.084], [3.065, 2.092, 15.693], [8.353, 1.82, 14.776], [4.338, 1.312, 17.128], [2.76, 2.774, 22.193], [1.625, 7.878, 12.587], [6.852, 7.478, 13.827], [1.148, 10.419, 19.007], [1.998, 3.966, 14.882], [6.414, 9.075, 18.35], [5.708, 5.097, 16.759], [6.406, 4.246, 14.042], [0.897, 2.742, 18.436], [9.498, 7.698, 14.082]]}, "run_times": ["melt and quench of 2 cells with the learned potential PET-MAD, 64 runs (153 atoms): 3,071 to 5,132 s each on 4 vCPUs (AMD EPYC, Intel Xeon).", "r²SCAN relaxation, 125 runs (153 atoms): 310 to 4,930 s each on 16 vCPUs (AMD EPYC, Intel Xeon).", "HSE06 single point, 4 runs (153 atoms): 398 to 984 s each on 16 vCPUs (AMD EPYC, Intel Xeon).", "r²SCAN relaxation, with no result as it passed its time limit: 21,604 s on 16 vCPUs (AMD EPYC)."]}